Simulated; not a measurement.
{"formula": "Ca2MnNpO6", "space_group": "R-3", "property": "magnetic ordering temperature, exchange couplings and magnons", "method": {"name": "r²SCAN linear response, with a classical Monte Carlo", "program": "The DFT code and UppASD 6.0.2", "known_error": "On insulators it came within a fifth of the measured ordering temperature for 10 of 16 in our first test, but within a quarter for only 3 of 11 in a second, where it gave 0.5 to 5 times the measured one."}, "notes": ["The spins are turned slightly, with all the electrons free to relax, and the energy is mapped on E = −Σ J e·e over pairs of unit vectors, so a positive J favours parallel spins.", "The response is on a k-mesh of 216 points, with 112 empty bands and a smearing of 0.05 eV.", "The response leaves out the U with which the crystal was relaxed.", "The Curie–Weiss temperature is much rougher than an ordering temperature, and can have the wrong sign where couplings compete.", "For Cr, Mn, Fe and Ni, r²SCAN's couplings are about 1.1 to 1.7 times too strong (judging by Alaei et al., arXiv:2504.15764). Classical spins order too low, which partly hides that in the temperature.", "The remaining notes are on the crystal's structure and ground state.", "The ground state's moments on neptunium are the spins alone, without the orbital moments that spin–orbit coupling brings. The real moments on neptunium, and their order, may be quite different, or they may vanish.", "In our tests on oxides, the gap in r²SCAN with a U missed measured ones by 0.5 eV on average, and was about as often too wide as too narrow.", "r²SCAN+U can choose the wrong magnetic order, or give one to a crystal that really has none."], "values": {"curie_temperature_K": null}, "structure": {"cell": {"a": 5.735, "c": 13.953}, "sites": [["Ca", "6c", 0, 0, 0.2293], ["Mn", "3a", 0, 0, 0], ["Np", "3b", 0, 0, 0.5], ["O", "18f", 0.0039, 0.4045, 0.7546]], "relaxed_in": "r²SCAN+U (U = 1.7 eV on Mn and 1 eV on Np)", "starting_structure": "a calculated one from the Alexandria database"}, "ground_state": {"method": "r²SCAN+U", "program": "dft", "energy_above_hull_meV_per_atom": 82, "magnetic_order": "ferromagnetic"}, "notes_on_the_results": {"notes": ["Because of the f moments of Np, none of the figures below is given as a value.", "In this calculation it is an insulator. Its spins are Mn 4.60 and Np 1.38 μB, with what they induce around them. Spin–orbit coupling is left out, and the functional describes the f moments of Np badly, so what follows may be far from the truth.", "The chief couplings in meV, each with the first atom's number of such neighbours: Mn–Np +26.8 (6 at 4.05 Å); Mn–Mn −2.8 (6 at 5.71 Å), −3.0 (6 at 5.74 Å).", "All of one atom's couplings add up to: Mn +130, Np +165 meV. The model fades them out between 7 and 14 Å, and each sum is of the faded ones, though the chief couplings are given whole.", "In the model this order is stable against every small turn, so no spiral, canting or other order lies lower.", "In a classical Monte Carlo (UppASD) it orders at 405 K, against 574 K in mean field. The Curie–Weiss temperature is +237 K for these classical spins.", "Magnons, by UppASD's linear spin-wave theory without anisotropy: their band is 300 meV wide, and the stiffness D of ħω = Dq² is 258 meV Å². That is an exchange stiffness A of 4.7 pJ/m.", "With the same couplings, quantum spins that all had one S would have mean-field and Curie–Weiss temperatures (S + 1)/S times as large as these classical ones. But the model's moments differ in size, and if the real spins do too, no such factor holds."]}, "run_times": {"this_property": ["r²SCAN single point (10 atoms, 5×5×5 k-mesh, spin-polarised, light settings): 24 s on 4 vCPUs (Intel Xeon).", "r²SCAN single point with exchange couplings (10 atoms, 6×6×6 k-mesh, spin-polarised): 1.9 min on 16 vCPUs (Intel Xeon).", "UppASD, classical Heisenberg Monte Carlo temperature scan with the model's ground state and spin waves (2 spins and 172 couplings per cell, supercells of some thousands of spins): 18 s on 16 vCPUs (AMD EPYC).", "Together these used 36 vCPU-minutes."]}}